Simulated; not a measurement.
{"formula": "ZnGa2Se4", "space_group": "I-4", "property": "surface energy and band edges", "of": {"face": "(1 1 0)", "terminations": ["half a plane of GaSe2, with Se at 1.89 Å beneath it as cut", "half a plane of GaSe2, with Se at 1.89 Å beneath it as cut"]}, "method": {"name": "r²SCAN on a slab, with HSE06 for the band edges that are marked so", "program": "dft", "known_error": "In our tests on ten faces, ionisation energies were on average 0.4 eV off in HSE06 and 0.8 in r²SCAN, and up to 1.1 and 1.7 too low (MgO), and seven faces' affinities 0.3 and 0.4 eV off on average, and up to 0.9 and 1.2; the surface energy is untested."}, "notes": ["The band edges are the crystal's own, and leave out the face's states in the gap, which either side may hold.", "The cut leaves half of one plane on each side, and a face that ends in a whole plane can have very different values.", "The cut breaks 4.6 Ga–Se (2.42 Å) and 2.3 Zn–Se (2.47 Å) bonds per nm², for the two new faces together.", "The slab's two sides end in the same planes, but their atoms may lie differently, so its energy and stress are their means, and any pair of numbers has one for each.", "The slab is bare and stoichiometric. A learned potential (PET-OMat) chose its cut and starting positions, from which r²SCAN relaxed it, with its middle held. A reconstruction may have been missed.", "The remaining notes are on the crystal's structure and ground state.", "The gap in r²SCAN is typically 20 to 30% too narrow, by our tests."], "caution": "Some of these results are doubtful; see the notes after them.", "values": {"mean_surface_energy_J_per_m2": 0.56, "ionisation_energy_eV": [6.56, 6.58], "electron_affinity_eV": [4.52, 4.54], "ionisation_energy_hse06_eV": [6.88, 6.91], "electron_affinity_hse06_eV": [4.36, 4.39], "filled_surface_states_above_valence_top_eV": 0.7, "mean_tensile_surface_stress_averaged_over_directions_N_per_m": 0.1, "outer_atoms_move_out_from_slab_middle_A": [{"Se": {"least": 0.06, "greatest": 0.2}, "Ga": -0.32}, {"Se": 0.12, "Ga": -0.29}]}, "structure": {"cell": {"a": 5.569, "c": 10.929}, "sites": [["Zn", "2a", 0, 0, 0], ["Ga", "2b", 0, 0, 0.5], ["Ga", "2c", 0, 0.5, 0.25], ["Se", "8g", 0.2362, 0.257, 0.6322]], "relaxed_in": "r²SCAN", "starting_structure": "a calculated one from the Materials Project", "slab": {"atoms": 84, "thickness_A": 23.6, "surface_cell": {"a": 6.74, "b": 13.02, "gamma": 101.0}}}, "ground_state": {"method": "r²SCAN", "program": "dft", "energy_above_hull_meV_per_atom": 0, "magnetic_order": "none"}, "notes_on_the_results": {"notes": ["Another cut of this face gives 0.6 J/m².", "Another cut of this face, which the learned potential puts about as low or lower, wasn't calculated to the end or failed a check."]}, "run_times": {"this_property": ["The learned potential PET-OMat, first guess at the structure, which DFT may not use (7 atoms): 9 s on 4 vCPUs (AMD EPYC).", "The learned potential PET-OMat, screening and relaxations of candidate slabs, 5 runs (at most 128 atoms): from 57 s (1 face) to 4.2 min (13 faces) on 16 vCPUs (AMD EPYC), summing to 9.0 min.", "r²SCAN single point, 23 runs: from 16 s (42 atoms, 3 k-points, cell with vacuum) to 3.4 min (35 atoms, 90 k-points, cell with vacuum) on 16 vCPUs (AMD EPYC), summing to 26 min.", "r²SCAN single point, 9 runs: from 10 s (7 atoms, 63 k-points) to 71 s (28 atoms, 8 k-points, cell with vacuum) on 4 vCPUs (AMD EPYC), summing to 4.1 min.", "r²SCAN relaxation in a fixed cell, 8 runs (6 k-points, cell with vacuum): from 23 s (28 atoms, 6 steps) to 2.5 min (84 atoms, 5 steps) on 16 vCPUs (AMD EPYC), summing to 11 min.", "r²SCAN single point with band energies, 4 runs (cell with vacuum): from 74 s (42 atoms, 8 k-points, bands at 18 k-points) to 4.7 min (84 atoms, 6 k-points, bands at 17 k-points) on 16 vCPUs (AMD EPYC), summing to 12 min.", "r²SCAN single point with band energies (7 atoms, 4×4×4 k-mesh, bands at 1 k-point): 10 s on 4 vCPUs (AMD EPYC).", "HSE06 single point with band energies (7 atoms, 4×4×4 k-mesh, bands at 2 k-points): 33 s on 16 vCPUs (AMD EPYC).", "HSE06 single point, 3 runs (cell with vacuum): from 9.8 min (28 atoms, 6 k-points) to 21 min (56 atoms, 2 k-points) on 16 vCPUs (AMD EPYC), summing to 43 min.", "HSE06 single point (56 atoms, 4 k-points, cell with vacuum): 52 min on 32 vCPUs (AMD EPYC).", "Together these used 55 vCPU-hours.", "These runs were for 8 cuts of its faces together."]}}